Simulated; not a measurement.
{"formula": "TiCoPdAl", "space_group": "F-43m", "property": "magnetic ground state among collinear orders", "method": {"name": "r²SCAN", "program": "dft", "known_error": "On metals of V to Ni other than oxides and halides in our tests, it told rightly whether a magnet has a net moment or is an antiferromagnet in 82 of 96, made strong magnets' net moments 14% too large on average, and gave moments to 13 of 22 that have no magnetic order. Its competing phases and elements may have used any of our builds. Put on one zero, their energies agreed within 0.13 meV per atom in nine of ten, but about one magnetic run in fifty ended in another state."}, "notes": ["The moments are spins alone, and a site's is that within a sphere whose radius is about 0.4 of its atom's shortest bond.", "r²SCAN puts the magnetic metals Cr, Fe and Co too low in energy beside many of their compounds, so one that has been made can seem unstable, most of all where that element is among its competing phases.", "Plain r²SCAN's moments in the antiferromagnetic metals that we tested were about right where the measured ones are large, but 1 to 2 μB too high where those are about 2 μB or less. Plain r²SCAN also gives moments, small or large, to many metals that have no magnetic order."], "caution": "Some of these results are doubtful; see the notes after them.", "values": {"magnetic_order": "antiferromagnetic", "kind_of_order_is_decided_in_this_method": true, "net_moment_μB_per_formula_unit": 0.0, "site_moments_μB": {"Co": [1.6, -1.6]}, "list_of_orders": [{"order": "spins opposed in 2/3 of the Co–Co pairs at 4.28 Å and none at 6.06 Å", "energy_meV_per_magnetic_atom": -22}, {"order": "the ground state's order (spins opposed in 2/3 of the Co–Co pairs at 4.28 Å and 1/3 at 6.06 Å)", "energy_meV_per_magnetic_atom": -18.3}, {"order": "spins opposed in half of the Co–Co pairs at 4.28 Å and all at 6.06 Å", "energy_meV_per_magnetic_atom": -3.5}, {"order": "parallel spins", "energy_meV_per_magnetic_atom": 0}]}, "structure": {"cell": {"a": 6.056}, "sites": [["Ti", "4a", 0, 0, 0], ["Co", "4c", 0.25, 0.25, 0.25], ["Pd", "4d", 0.75, 0.75, 0.75], ["Al", "4b", 0.5, 0.5, 0.5]], "relaxed_in": "r²SCAN", "starting_structure": "a calculated one from the Open Quantum Materials Database"}, "ground_state": {"method": "r²SCAN", "program": "dft", "energy_above_hull_meV_per_atom": 32}, "notes_on_the_results": {"notes": ["By their coarse meshes of k-points, the list's energies can be several meV off.", "Spins are opposed in 2/3 of the Co–Co pairs at 4.28 Å and in 1/3 at 6.06 Å.", "This is the lowest state found from five collinear starts. The list's distances and energies, per Co, are from rougher runs with fewer k-points, on the structure relaxed from parallel spins. With the two compared states relaxed and with the full k-points, this state lies 25 meV per Co below parallel spins. The order that is lowest in the list ends 2.8 meV per Co above this one. The list leaves out the state without moments, which lies at +394.", "In its magnetic order, a distortion strains the crystal by up to 1.7%, which is averaged out in the structure that is given."]}}